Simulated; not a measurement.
{"formula": "Cs2GaBr5", "space_group": "I4mm", "property": "spin–orbit splittings at the band edges", "method": {"name": "r²SCAN with spin–orbit coupling", "program": "dft", "known_error": "In our tests on 11 semiconductors with no atom heavier than tellurium, r²SCAN's split-off energies were typically 5% under the measured ones (in Carrier and Wei, arXiv:cond-mat/0403409), while its gaps are usually too narrow, and its spin splittings have had only one test against measurement (Sakano et al., arXiv:1205.3005)."}, "notes": ["The bands, and so the gap, were made self-consistent with spin–orbit coupling, with no atom moved.", "The remaining notes are on the crystal's structure and ground state.", "The gap of a halide in r²SCAN+rVV10 is typically 25 to 35% too narrow, by our tests."], "values": {"r²SCAN_gap_without_the_coupling_eV": 2.77, "r²SCAN_gap_with_the_coupling_eV": 2.74, "valence_top_at": "Γ", "conduction_bottom_at": "Γ", "valence_spin_splitting_meV": 0, "valence_spin_splitting_coefficient_α_eV_Å": 0.06, "conduction_spin_splitting_meV": 0, "conduction_spin_splitting_coefficient_α_eV_Å": "under 0.05"}, "structure": {"cell": {"a": 7.745, "c": 10.122}, "sites": [["Cs", "4b", 0, 0.5, 0], ["Ga", "2a", 0, 0, 0.2018], ["Br", "2a", 0, 0, 0.9684], ["Br", "8c", 0.2233, 0.2233, 0.2534]], "relaxed_in": "r²SCAN+rVV10", "starting_structure": "a calculated one from the Alexandria database"}, "ground_state": {"method": "r²SCAN+rVV10", "program": "dft", "energy_above_hull_meV_per_atom": 52, "magnetic_order": "none"}, "notes_on_the_results": {"notes": ["Without the coupling, neither edge is a threefold level that lies clear of the other bands, so no split-off energy is given.", "Spins at the valence edge: the band's two branches lie within 1 meV of each other. Near Γ they part by 2αk, with a linear coefficient α of 0.06 eV Å across [0 0 1] and next to nothing along it. The spins circle round the point at right angles to k, in Rashba's pattern. Their component along any one axis makes up at most 50% of their squared length, with each direction of k weighted by its splitting squared. Rashba's pattern makes up 100% of the spins' squared length, with the same weights.", "Spins at the conduction edge: the band's two branches lie within 1 meV of each other. Near Γ they have no splitting that is linear in k, or one with a coefficient under 0.05 eV Å. The fit gives about 0.032, which is too small to be resolved here."]}, "run_times": {"this_property": ["r²SCAN single point, 2 runs (8 atoms): 7 s (3×3×3 k-mesh) and 10 s (5×5×5 k-mesh) on 4 vCPUs (Intel Xeon).", "r²SCAN single point with band energies, 2 runs (8 atoms, 3×3×3 k-mesh): 8 s (bands at 3 k-points) and 16 s (bands at 37 k-points) on 4 vCPUs (Intel Xeon).", "r²SCAN+SOC single point with band energies (8 atoms, 3×3×3 k-mesh, with a search for the band edges over many further k-points): 27 s on 16 vCPUs (Intel Xeon).", "Together these used 9.9 vCPU-minutes."]}}